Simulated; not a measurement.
{"formula": "Pd2MnSi", "space_group": "Cmcm", "property": "Bader charges", "method": {"name": "r²SCAN, with Bader's analysis of the density", "program": "our DFT code", "known_error": "In our tests on over 100 crystals, our DFT code's and VASP's mean charges of an element differed by 0.01 e in the median, and by about 0.3 e at most, in perchlorates, where our DFT code's match a calculation with all the electrons."}, "notes": ["A Bader charge is not an oxidation state: in a salt it's usually smaller, and in an alloy it also counts how the atoms share the space.", "Our own script averages the atoms' charges, and gives any maximum of the density on a bond between two like atoms of a non-metal or metalloid to those atoms.", "Electrons between the atoms, as in an electride, count as an atom's unless the density has a maximum there.", "The remaining notes are on the crystal's structure and ground state.", "r²SCAN can give a metal moments that are too large, or that the real one lacks, and can choose the wrong order."], "values": {"mean_charges_e": {"Pd": -0.73, "Mn": 0.9, "Si": 0.56}, "mean_basin_volumes_Å3": {"Pd": 17.6, "Mn": 11.7, "Si": 11.7}}, "structure": {"cell": {"a": 3.277, "b": 10.059, "c": 7.106}, "sites": [["Pd", "8f", 0, 0.1355, 0.0469], ["Mn", "4c", 0, 0.4639, 0.25], ["Si", "4c", 0, 0.7446, 0.25]], "relaxed_in": "r²SCAN", "starting_structure": "a calculated one from the Alexandria database"}, "ground_state": {"method": "r²SCAN", "program": "our DFT code", "energy_above_hull_meV_per_atom": 19, "magnetic_order": "ferromagnetic"}, "run_times": {"this_property": ["Our DFT code, r²SCAN single point with Bader charges (8 atoms, 800 k-points, spin-polarised): 32 s on 16 vCPUs (AMD EPYC)."]}}